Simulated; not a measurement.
{"material": "amorphous Ge₂₈Se₃₆Te₃₆", "family": "selector and phase-change alloys", "design": {"base": "Te", "second": "Ge", "second_percent": 28, "third": "Se", "third_percent": 36, "fourth": null, "fourth_percent": 0}, "nominal_atomic_percent": {"Ge": 28.0, "Se": 36.0, "Te": 36.0}, "method": "A learned potential (a NEP) cooled 6 melts of about 100 atoms (starting temperature 1200 K) at 0.7 K/ps, under 0.3 GPa, and another, PET-MAD, annealed them. r²SCAN+rVV10 then relaxed each glass's atoms and volume at 0 K. The melts were cooled under a load, which was chosen to bring six trial glasses near their measured densities. So fast a quench leaves more disorder than a real glass has, and the composition may really crystallise or unmix. The cells were relaxed in r²SCAN+rVV10 at one k-point, without spin, first by VASP and then more tightly by our DFT code, which moved a cell's atoms by up to 1.29 Å. The density, the neighbours, the spectrum and HSE06's levels are our DFT code's, of the cells as it left them. The moduli, the formation energy and any dielectric constant are VASP's, of the cells as VASP had left them. A cell counts as relaxed if no force is over 0.15 eV/Å. A learned potential proposes how the ions follow a strain or a field, and directions in which it slides are pinned. That can leave one cell's modulus a fifth too high. The moduli are Voigt's averages, an upper bound. Neighbours are counted within 0.4 Å of the sum of their covalent radii but not across four-membered rings, and their means are over the atoms. The mean bond length averages each kind of bond's median. The formation energy is from the elements' crystals and molecules, whose runs had their own cutoff and k-meshes, with no correction. The electrons' responses are plain r²SCAN's. The spectrum is our DFT code's, of independent electrons on a 2×2×2 mesh, with the empty bands raised by HSE06's shift. Tauc's line is fitted where α is 100,000 to 400,000 per cm. The index is at 1550 nm, from that spectrum alone. The index leaves out the defects' absorption, below the Tauc gap or under 0.25 eV in r²SCAN. From that cut up to the foot of the range of Tauc's fit, or to 0.2 eV above the cut if that is higher, ε₂ is capped by a curve of Tauc's form, (1 − cut/E)², which is scaled to meet the spectrum there, so that ε₂ falls to zero with no step. That shape is a choice. The index's standard error holds the cut and the cap still. A nearly gapless cell's index can be a fifth from the others'. In plain r²SCAN the mean gap of the cells is 0.64 eV at Γ, but 0.55 eV on the spectrum's mesh, so a gap at Γ can overstate a cell's band gap.", "check_against_measurements": {"summary": "Against measurements on chalcogenide films and glasses, this method's mean error, and its root-mean-square error in a change, were: density 3% low and 4% (32 cases, and 1 with no value); Young's modulus 14% low and 20% (32 cases); index 7% high and 11% (18 cases); dielectric constant κ 4% high and 24% (8 cases, and 2 with no value); Tauc gap 22% low and 29% (27 cases). Over amorphous materials of all sorts, they were 1% high and 2% for 50 bond lengths, and 1% high and 13% for 53 coordination numbers. Between like materials the Tauc gap did no better than predicting no change. There were too few cases to judge dielectric constant κ. No formation energy or thermal conductivity was compared. The check didn't have the cap on the spectrum, or our DFT code's relaxation, spectra and levels, so the errors with those are untested.", "properties": {"density": {"bar": "met", "least_change_taken_as_resolved": "10%"}, "Young's modulus": {"bar": "missed, with an error in a change of 20%, against a bar of 13% and 44% for predicting no change", "least_change_taken_as_resolved": "22%"}, "refractive index": {"bar": "missed, with an error in a change of 11%, against a bar of 3.5% and 22% for predicting no change", "least_change_taken_as_resolved": "13%"}, "mean bond length": {"bar": "missed, with an error in a change of 2.7% among films, against a bar of 2% and 22% for predicting no change", "least_change_taken_as_resolved": "4%"}, "mean coordination number": {"bar": "missed, with an error in a change of 13% (15% among films), against a bar of 10% and 69% for predicting no change", "least_change_taken_as_resolved": "17%"}}, "failed": {"Tauc gap, between like materials": "an error in a change of 29%, against a bar of 9% and 24% for predicting no change"}}, "density_g_per_cm3": {"mean": 4.811, "standard_error": 0.02, "cells": 6}, "youngs_modulus_gpa": null, "refractive_index": {"mean": 3.082, "standard_error": 0.022, "cells": 6}, "static_dielectric_constant": {"mean": 14.389, "standard_error": 1.462, "cells": 2}, "tauc_gap_ev": {"mean": 1.093, "standard_error": 0.025, "cells": 6}, "mean_coordination": {"mean": 2.583, "standard_error": 0.01, "cells": 6}, "mean_bond_length_angstrom": {"mean": 2.513, "standard_error": 0.002, "cells": 6}, "formation_energy_ev_per_atom": {"mean": -0.075, "standard_error": 0.003, "cells": 6}, "reuss_lower_bound_on_youngs_modulus_gpa": null, "neighbours": {"Ge": {"Ge": {"number": 0.083, "median_distance_angstrom": 2.488}, "Se": {"number": 2.369, "median_distance_angstrom": 2.384}, "Te": {"number": 1.423, "median_distance_angstrom": 2.616}}, "Se": {"Ge": {"number": 1.843, "median_distance_angstrom": 2.384}, "Te": {"number": 0.176, "median_distance_angstrom": 2.555}}, "Te": {"Ge": {"number": 1.106, "median_distance_angstrom": 2.616}, "Se": {"number": 0.176, "median_distance_angstrom": 2.555}, "Te": {"number": 0.852, "median_distance_angstrom": 2.782}}}, "spectrum": {"note": "Near and below the gap it includes the defect states that so fast a quench leaves. There one cell's transition can dominate, and so coarse a mesh can exaggerate it. Points that those lowest transitions dominate are left out.", "photon_energy_ev": [0.1, 1.1, 1.6, 2.1, 2.6, 3.1, 3.6, 4.1], "epsilon_2": [0.0, 1.057, 3.062, 6.247, 8.567, 9.014, 8.123, 7.851]}, "each_cells_hse06_gap_between_levels_at_gamma_ev": [1.201, 1.134, 0.813, 1.086, 0.636, 0.807], "hse06_shift_of_the_spectrum_ev": 0.411, "each_cells_refractive_index": [3.104, 3.109, 3.047, 3.072, 3.0, 3.157], "notes_on_the_results": {"why_null": "Values of youngs_modulus_gpa and reuss_lower_bound_on_youngs_modulus_gpa that aren't known to be sound are left out.", "remarks": ["Cell 1 gave no response to a field. As VASP had left it, its gap in r²SCAN is under 0.25 eV, which is too narrow for a finite field.", "Cell 4 gave no response to a field. As VASP had left it, its gap in r²SCAN is under 0.25 eV, which is too narrow for a finite field.", "HSE06's highest filled and lowest empty levels at Γ may be a defect's.", "HSE06's shift is how much further apart it puts the six levels on each side of the gap, on average, than r²SCAN does.", "Tauc's line is fitted to the cells' mean r²SCAN spectrum of independent electrons, raised by HSE06's shift, where α is 100,000 to 400,000 cm⁻¹.", "The cells that have a spectrum have a mean density of 4.811 g/cm³.", "The index depends on the place and the shape of its cut. With a linear ramp from 0.2 eV below the cut to 0.2 eV above it, in place of the cap, it would be 3.136."]}, "run_times": ["melt and quench on a learned NEP in LAMMPS, and an anneal on PET-MAD-S 1.6, 6 runs (100 atoms): 1,349 to 1,398 s each on 4 vCPUs (AMD EPYC).", "r²SCAN+rVV10 relaxation in our DFT code, 6 runs (100 atoms): 111 to 480 s each on 8 vCPUs (AMD EPYC, Intel Xeon).", "r²SCAN optical spectrum and HSE06 levels in our DFT code, 6 runs (100 atoms): 126 to 208 s each on 16 vCPUs (AMD EPYC, Intel Xeon)."]}